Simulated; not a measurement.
{"formula": "La2Ag2SnSi", "space_group": "P3m1", "property": "optical response and colour of a metal", "method": {"name": "r²SCAN", "program": "dft", "known_error": "In our tests on 21 metals, its reflectance near 633 nm missed the measured one by 4 percentage points in the median, but by 19 to 28 in copper, TiN and AuAl₂, and in an earlier test by 38 in VN."}, "notes": ["The spectrum is that of independent particles, without local fields or spin–orbit coupling. The free electrons' damping isn't calculated, but taken as 0.1 eV. The transitions between bands are smeared by 0.1 eV, and their lifetimes, which would smooth peaks and dips, are left out.", "A reflectance is a flat surface's at normal incidence, and the colour is that of its mirror reflection in daylight. They and ε are means over polarisations. The film is free-standing and has that mean ε, and the sunlight is AM1.5G. The sphere is far smaller than the wavelength, and a value for a range is a mean over photon energy.", "r²SCAN puts the filled d bands of Ag too high, so any transitions from them begin too low, in a true metal by some tenths of an eV. r²SCAN misplaces the f levels of La, so the transitions from or to them are unreliable."], "caution": "Some of these results are doubtful; see the notes after them.", "values": {"unscreened_plasma_energy_of_free_electrons_eV": null, "polarisation_of_plasmon_and_onset": "none, as they are those of the mean ε", "lowest_plasmon_eV": null, "interband_onset_eV": null, "reflectance_percent": {"450 nm": 47, "550 nm": 48, "633 nm": 54, "650 nm": 55}, "permittivity_at_633_nm": {"ε1": -0.14, "ε2": 19}, "interband_ε2": {"0.5 eV": 7.0, "0.75 eV": 7.4, "1 eV": 21, "1.25 eV": 27, "1.5 eV": 41, "2 eV": 18, "3 eV": 11, "5 eV": 9.1}, "plasmonic_quality_−ε1/ε2_at_633_nm": 0.01, "colour_CIELAB": {"L*": 76, "a*": 3, "b*": 2, "C*": 4}, "sunlight_absorbed_by_an_opaque_piece_percent": 48, "daylight_through_a_10_nm_film_percent": 28, "width_of_hyperbolic_range_eV": 0.0, "absorption_of_a_small_sphere_in_water_um2_per_um3": {"400 to 700 nm": 17, "700 to 1350 nm": 3.0}, "mean_interband_ε2_from_800_to_2500_nm": 21}, "structure": {"cell": {"a": 4.653, "c": 8.102}, "sites": [["La", "1a", 0, 0, 0], ["La", "1a", 0, 0, 0.4822], ["Ag", "1b", "1/3", "2/3", 0.2293], ["Ag", "1c", "2/3", "1/3", 0.7137], ["Sn", "1b", "1/3", "2/3", 0.7669], ["Si", "1c", "2/3", "1/3", 0.269]], "relaxed_in": "r²SCAN", "starting_structure": "a calculated one from the Open Quantum Materials Database"}, "ground_state": {"method": "r²SCAN", "program": "dft", "energy_above_hull_meV_per_atom": 31, "magnetic_order": "none"}, "notes_on_the_results": {"notes": ["In this method it is a semimetal, whose few free carriers depend on how the Fermi level is smeared. Their plasma energy comes out about 1.3 eV (1.4 across c and 0.7 along c), which is too rough to count as a value, and the plasmon gets none either.", "Up to 8 eV, the mean ε₂ of the transitions between bands has a local peak of 41 at 1.5 eV. It is already over 1 at 0.3 eV, the lowest energy that is looked at, so no onset is given.", "At 633 nm, by axis, ε is 3.1 + 19i across c and −6.5 + 17i along c. Depending on the polarisation, it reflects 51% across c and 60% along c, a contrast of 9 points.", "The absorption of a small sphere of it in water has no strong, clear peak between 0.5 and 5 eV, but rises to 58 μm² per μm³ by 5 eV. The sphere's plasmon needs ε₁ near −3.5 and a small ε₂.", "From 1.58 eV to 2.36 eV, ε₁ is negative for one polarisation and positive for another, and that is the widest of several such stretches. But to count as hyperbolic it has to be larger in size than ε₂ in both, and no such range is 0.05 eV wide. Within that stretch it comes nearest at 1.96 eV, where ε is 3.1 + 19i across c and −6.5 + 17i along c."]}, "run_times": {"this_property": ["r²SCAN single point with independent-particle optics (6 atoms, 450 k-points, 107 bands, k·p interpolation between the k-points): 88 s on 4 vCPUs (AMD EPYC)."]}}